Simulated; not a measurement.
{"formula": "Cu4HfSe4", "space_group": "I-42m", "property": "electric field gradients and quadrupole couplings", "method": {"name": "r²SCAN", "program": "dft", "known_error": "In our tests on 74 crystals, 83 quadrupole couplings of various elements lay typically 10% from the measured ones, and within 25% four times in five, though small ones can be far off."}, "notes": ["The gradients are for atoms at rest. Vzz is the tensor's principal value of largest size. A coupling is the size of eQVzz/h, for the isotope's tabulated quadrupole moment Q (Stone, IAEA, INDC(NDS)-0833, 2021). A site's number counts its element's sites in the structure's order.", "Spin–orbit coupling is left out, which can move the gradients at and beside Hf. In our tests it moved some heavy elements' by next to nothing, and Bi's in Bi₂Se₃ by over half.", "The remaining notes are on the crystal's structure and ground state.", "r²SCAN puts Cu's and Ag's filled d levels too high, so such a compound's gap is typically 0.6 to 1.1 eV too narrow, and can close."], "caution": "Some of these results are doubtful; see the notes after them.", "structure": {"cell": {"a": 5.704, "c": 11.436}, "sites": [["Cu", "4c", 0, 0.5, 0], ["Cu", "4e", 0, 0, 0.2449], ["Hf", "2a", 0, 0, 0], ["Se", "8i", 0.2446, 0.2446, 0.3729]], "relaxed_in": "r²SCAN", "starting_structure": "a calculated one from the Alexandria database"}, "values": {"sites": {"Cu1": {"Vzz_1e21_V_per_m2": -0.22, "asymmetry": 0.58, "Vzz_axis": "at right angles to c", "isotope": "63Cu", "quadrupole_coupling_size_MHz": 1.16, "highest_NQR_line_MHz": 0.611}, "Cu2": {"Vzz_1e21_V_per_m2": -0.68, "asymmetry": 0.91, "Vzz_axis": "at right angles to c", "isotope": "63Cu", "quadrupole_coupling_size_MHz": 3.59, "highest_NQR_line_MHz": 2.03}, "Hf": {"Vzz_1e21_V_per_m2": -0.47, "asymmetry": 0.0, "isotope": "177Hf", "quadrupole_coupling_size_MHz": 37.9, "highest_NQR_line_MHz": 8.13}, "Se": {"Vzz_1e21_V_per_m2": -4.23, "asymmetry": 0.2}}}, "ground_state": {"method": "r²SCAN", "program": "dft", "energy_above_hull_meV_per_atom": 48, "magnetic_order": "none"}, "notes_on_the_results": {"notes": ["By Löwdin's projections, Cu1's d orbitals hold 9.79 electrons, and dxy + dx²−y² − (dxz + dyz)/2 − dz² is +0.04, with z along the axis of Vzz; Cu2's d orbitals hold 9.81 electrons, and dxy + dx²−y² − (dxz + dyz)/2 − dz² is −0.05, with z along the axis of Vzz. These counts move charge from anions to cations, so they compare only between sites with like neighbours, and to about 0.03 electron. A positive imbalance makes Vzz more positive, but uneven p orbitals, which aren't counted, often outweigh it.", "Where the asymmetry is near 1, Vzz's sign and axis say little."]}, "run_times": {"this_property": ["r²SCAN single point with electric field gradients (9 atoms, 200 k-points): 16 s on 4 vCPUs (AMD EPYC).", "r²SCAN single point (9 atoms, 200 k-points): 36 s on 4 vCPUs (AMD EPYC).", "Together these used 3.5 vCPU-minutes."]}}